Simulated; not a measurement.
{"material": "amorphous Si₂N₂O", "defect": "electrons trapped by the film itself, singly and as a closed-shell pair", "method": "These results are calculated by density functional theory, in the hybrid HSE06 unless a key names another functional. The film is modelled by 6 periodic cells, with no surface, which were chosen from 32 for a low energy, a wide gap and few dangling bonds. First the learned potential PET-MAD-S 1.6 quenched 1 from the melt at about 60 K/ps, with springs to keep hot anions from pairing; learned NEP potentials quenched 5 from the melt at about 4 K/ps and a chosen density, with springs against gas molecules, and the learned PET-MAD-S 1.6 annealed those. r²SCAN then aged each by keeping whichever of over 100 local disturbances lowered it, and r²SCAN+rVV10 relaxed it to zero stress. Plain r²SCAN then relaxed its atoms once more. Each site is one cell, with the deepest trap that was found in it at each charge. A pair can lie elsewhere than a single carrier, or switch several bonds, so U needn't be one trap's. Our plane-wave PAW DFT code relaxed each charge at fixed volume and spin, first in r²SCAN (500 eV) from distorted starts and from the neighbouring charges' structures, and then in HSE06 (450 eV) from the best of those, at the k-point (¼, ¼, ¼), with Γ too for the band edges. Spin–orbit coupling and zero-point motion are left out. Charged cells have Kumagai and Oba's correction, and vertical levels that of Gake et al., both in our own code, with the film's dielectric constants from perturbation theory in r²SCAN, at Γ in one to three of its cells.", "known_error": "In our tests, mostly on vacancies, H and main-group guests in oxides and nitrides, a site's thermodynamic level in HSE06 moved by 0.05 eV in VASP at the same structures (root mean square), by 0.2 in a cell four times as large, and by 0.2 with 60% more starts, which moved a mean of six sites by 0.1. Most hardly moved, and a few by 1 eV or more. Those starts moved HSE06's vertical levels by 0.4 eV, and formation energies in both HSE06 and r²SCAN by 0.2, apart from two sites in Si₃N₄. Where we compared them, HSE06's gaps of such cells lay from about 1.5 eV under measured ones (SiO₂ and AlN) to about 1 over (Nb₂O₅), so whether a level near an edge is in a real film's gap isn't settled.", "check_against_measurements": "We found no measured level of an identified defect in an amorphous nitride. In HSE06, eleven vertical levels in amorphous oxides were 0.9 eV from measured absorption, photoemission and detrapping energies (root mean square), which misses our bar of 0.6, though an absorption also has the attraction that these leave out. The error in a change was 1.2 eV, against 2.1 for predicting none. HSE06's thermodynamic levels in two silicate glasses failed against redox potentials in melts: under 80% of pairs were in order, and changes were worse than predicting none. A melt compensates each charge and these cells don't, and the errors follow the defect's charge, by about 1 eV for each unit.", "definitions": "A level is the Fermi level at which two relaxed charges are equal in energy, whatever barrier lies between them. A vertical level keeps the atoms of its first charge, and has no attraction between electron and hole. Each method's edges are its own highest filled and lowest empty levels of the same cell with nothing added. They can be tail states, and they and the film's own traps can lie on the miscoordinated atoms that a fast quench leaves. U is the level at which a charge gains an electron less that at which it loses one. A carrier counts as spread if under about half of it lies in a sphere of 15 atoms' volume. So small a cell can't hold a shallow, hydrogen-like state. A state with no unpaired electron is spin-restricted. Each method has its own state of each charge, which is the lowest that it found, except that one with a spread carrier has to be 0.7 eV lower to count. Charges that weren't tried can be lower, as the film itself can trap further carriers. A bond is any contact within 0.45 Å of the covalent radii's sum that no third atom bridges at over 80°. An atom's spin or share is that in its Voronoi cell.", "charges_tried": ["0", "−1", "−2"], "site": "4 of 6", "the_host_cells_atoms_by_number_of_bonds_in_r2scan": {"N": {"2": 1, "3": 42, "4": 1}, "O": {"2": 21, "3": 1}, "Si": {"4": 43, "5": 1}}, "structure_before_relaxing_made_from_the_r2scan_host": {"lattice_angstrom": [[10.914, -0.054, 0.13], [-0.053, 10.966, 0.241], [0.13, 0.241, 10.804]], "positions_angstrom": {"N1": [7.07, 7.89, 7.65], "N2": [8.35, 8.56, 3.06], "N3": [9.15, 5.31, 3.82], "N4": [4.66, 2.95, 1.29], "N5": [0.16, 7.31, 9.92], "N6": [0.18, 7.77, 3.77], "N7": [9.4, 1.36, 2.13], "N8": [4.72, 7.59, 9.45], "N9": [7.15, 4.11, 5.3], "N10": [1.96, 6.48, 0.44], "N11": [10.13, 6.5, 1.86], "N12": [2.48, 6.41, 8.42], "N13": [0.32, 10.53, 9.38], "N14": [7.04, 9.57, 5.29], "N15": [10.69, 0.41, 7.08], "N16": [4.58, 2.88, 9.33], "N17": [0.65, 8.8, 1.21], "N18": [1.11, 5.06, 3.79], "N19": [4.57, 0.67, 7.57], "N20": [6.7, 1.43, 5.86], "N21": [6.26, 9.37, 9.93], "N22": [10.74, 10.15, 3.73], "N23": [9.74, 8.45, 8.15], "N24": [2.72, 9.41, 2.91], "N25": [6.81, 4.29, 10.28], "N26": [9.08, 0.67, 4.9], "N27": [0.22, 2.04, 4.36], "N28": [8.83, 8.58, 10.92], "N29": [4.14, 2.86, 6.56], "N30": [2.09, 1.67, 8.58], "N31": [4.63, 4.91, 4.65], "N32": [6.81, 4.12, 2.55], "N33": [9.22, 5.74, 6.67], "N34": [9.28, 2.9, 6.58], "N35": [4.42, 7.42, 1.33], "N36": [1.86, 0.17, 0.3], "N37": [9.03, 4.03, 0.93], "N38": [4.16, 11.0, 5.42], "N39": [3.83, 0.69, 2.48], "N40": [4.1, 5.25, 10.42], "N41": [7.07, 0.14, 3.15], "N42": [5.15, 9.08, 3.41], "N43": [2.75, 3.19, 3.56], "N44": [4.99, 5.14, 7.8], "O45": [4.12, 9.87, 0.55], "O46": [9.26, 8.27, 5.68], "O47": [2.71, 5.19, 6.16], "O48": [7.08, 1.91, 0.96], "O49": [8.5, 10.62, 9.13], "O50": [2.2, 10.32, 7.25], "O51": [0.53, 4.55, 7.42], "O52": [0.39, 3.21, 2.02], "O53": [0.66, 7.03, 6.59], "O54": [3.16, 6.91, 3.8], "O55": [2.4, 3.08, 10.89], "O56": [7.64, 10.5, 0.95], "O57": [7.62, 6.35, 1.67], "O58": [9.33, 3.99, 8.99], "O59": [6.92, 3.19, 7.84], "O60": [5.27, 2.46, 3.88], "O61": [7.24, 6.82, 5.12], "O62": [8.61, 6.26, 9.69], "O63": [4.64, 9.01, 7.33], "O64": [10.91, 2.27, 10.65], "O65": [2.31, 8.95, 9.78], "O66": [3.49, 5.1, 2.18], "Si67": [10.14, 1.57, 5.9], "Si68": [4.92, 8.69, 10.79], "Si69": [10.18, 0.81, 3.57], "Si70": [3.12, 10.66, 1.51], "Si71": [9.83, 4.28, 7.47], "Si72": [10.1, 2.67, 1.21], "Si73": [4.06, 10.4, 3.85], "Si74": [8.49, 4.71, 10.17], "Si75": [4.24, 4.56, 6.29], "Si76": [7.34, 8.14, 6.09], "Si77": [5.95, 3.99, 4.05], "Si78": [0.45, 7.12, 0.78], "Si79": [3.76, 2.05, 8.1], "Si80": [3.02, 5.13, 3.75], "Si81": [7.46, 0.29, 4.84], "Si82": [9.49, 7.61, 9.65], "Si83": [1.08, 3.31, 3.5], "Si84": [1.27, 9.93, 10.63], "Si85": [4.96, 1.43, 6.0], "Si86": [6.85, 9.4, 3.58], "Si87": [3.91, 3.59, 10.72], "Si88": [3.82, 10.33, 7.02], "Si89": [7.53, 2.85, 6.39], "Si90": [4.01, 2.37, 2.79], "Si91": [1.83, 7.37, 9.63], "Si92": [4.12, 6.09, 8.93], "Si93": [8.19, 5.49, 5.26], "Si94": [9.91, 10.19, 8.44], "Si95": [7.82, 0.76, 1.75], "Si96": [9.74, 8.76, 4.12], "Si97": [0.96, 9.08, 2.88], "Si98": [5.79, 8.5, 8.45], "Si99": [8.3, 4.97, 2.28], "Si100": [8.69, 7.56, 1.66], "Si101": [5.88, 3.93, 8.82], "Si102": [3.5, 6.02, 0.91], "Si103": [1.57, 5.78, 7.13], "Si104": [6.31, 3.32, 1.07], "Si105": [1.55, 1.88, 10.25], "Si106": [3.93, 7.98, 2.88], "Si107": [10.0, 7.32, 6.88], "Si108": [7.79, 9.88, 10.4], "Si109": [1.26, 0.34, 7.84], "Si110": [10.73, 6.05, 3.49]}}, "gap_in_hse06_ev": 4.78, "gap_in_r2scan_ev": 3.81, "levels": [{"charges": "0/−1", "above_valence_edge_in_hse06_ev": 4.1, "below_conduction_edge_in_hse06_ev": 0.67, "above_valence_edge_in_r2scan_ev": 3.34}, {"charges": "−1/−2", "above_valence_edge_in_hse06_ev": 2.88, "below_conduction_edge_in_hse06_ev": 1.9, "above_valence_edge_in_r2scan_ev": 2.3}, {"charges": "0/−2", "above_valence_edge_in_hse06_ev": 3.49, "below_conduction_edge_in_hse06_ev": 1.29, "above_valence_edge_in_r2scan_ev": 2.82}], "vertical_levels": [{"from_charge": "−1", "to_charge": "0", "above_valence_edge_in_hse06_ev": 2.12, "below_conduction_edge_in_hse06_ev": 2.66}, {"from_charge": "−1", "to_charge": "−2", "above_valence_edge_in_hse06_ev": 5.54, "below_conduction_edge_in_hse06_ev": -0.76, "notes_on_hse06": ["Here it lies within the conduction band."]}, {"from_charge": "−2", "to_charge": "−1", "above_valence_edge_in_hse06_ev": 1.11, "below_conduction_edge_in_hse06_ev": 3.67}], "u_by_charge_in_hse06_ev": {"−1": -1.23}, "states_in_hse06": [{"charge": "0", "unpaired_electrons": 0, "lowest_of_the_charges_tried_at_fermi_levels": "below 3.49 eV", "unpaired_electrons_tried_in_either_method": [0], "starts": {"HSE06": 1, "r²SCAN": 2}, "largest_force_ev_per_angstrom": 0.007}, {"charge": "−1", "unpaired_electrons": 1, "carriers": "bound", "correction_included_in_hse06_ev": 0.27, "atoms_with_most_spin": [{"atom": "Si73", "spin": 0.56, "bonds": "N at 1.69, N at 1.77, N at 1.84 Å"}, {"atom": "N24", "spin": 0.12, "bonds": "Si at 1.72, Si at 1.78, Si at 1.79 Å"}], "other_minima": [{"uncorrected_energy_over_this_in_hse06_ev": 0.05, "unpaired_electrons": 1}, {"uncorrected_energy_over_this_in_hse06_ev": 0.19, "unpaired_electrons": 1}], "unpaired_electrons_tried_in_either_method": [1], "starts": {"HSE06": 6, "r²SCAN": 13}, "largest_force_ev_per_angstrom": 0.01, "relaxed_positions_of_atoms_that_moved_over_0.15_angstrom": {"N17": [0.42, 8.8, 1.12], "N24": [2.58, 9.24, 2.6], "N38": [4.34, 11.1, 5.53], "N39": [3.71, 0.6, 2.6], "Si73": [3.9, 10.34, 4.09], "Si85": [5.06, 1.46, 6.13]}}, {"charge": "−2", "unpaired_electrons": 0, "carriers": "bound", "lowest_of_the_charges_tried_at_fermi_levels": "above 3.49 eV", "correction_included_in_hse06_ev": 0.83, "shortest_new_or_shortened_unbridged_contacts_between_the_films_cations": ["Si70–Si97 at 2.25 Å"], "trapped_pairs": [{"what": "a pair of electrons", "mainly_on": [{"atom": "Si97", "share": 0.24, "bonds": "N at 1.76, N at 1.76, N at 1.77, Si at 2.25 Å"}, {"atom": "N24", "share": 0.16, "bonds": "Si at 1.76, Si at 1.76, Si at 1.76 Å"}, {"atom": "Si70", "share": 0.15, "bonds": "O at 1.66, N at 1.71, N at 1.72, Si at 2.25 Å"}, {"atom": "N36", "share": 0.12, "bonds": "Si at 1.70, Si at 1.71, Si at 1.75 Å"}]}], "unpaired_electrons_tried_in_either_method": [0], "starts": {"HSE06": 1, "r²SCAN": 21}, "largest_force_ev_per_angstrom": 0.023, "relaxed_positions_of_atoms_that_moved_over_0.15_angstrom": {"N1": [7.02, 8.05, 7.73], "N3": [9.11, 5.15, 3.78], "N5": [0.17, 7.28, 10.09], "N6": [-0.34, 7.39, 4.62], "N10": [2.02, 6.58, 0.54], "N11": [10.33, 6.86, 2.19], "N12": [2.5, 6.26, 8.58], "N17": [0.82, 9.02, 1.13], "N21": [6.19, 9.43, 10.06], "N23": [9.86, 8.37, 8.11], "N24": [2.72, 9.21, 3.45], "N30": [1.99, 1.86, 8.33], "N35": [4.45, 7.4, 1.49], "N36": [2.08, 0.34, -0.16], "O45": [3.9, 9.77, 0.71], "O46": [9.1, 8.67, 5.86], "O53": [0.79, 6.99, 6.85], "O54": [3.14, 6.74, 3.85], "O55": [2.32, 3.24, 10.71], "O57": [7.8, 6.32, 1.65], "O61": [7.35, 6.91, 5.23], "O63": [4.55, 9.05, 7.44], "O65": [2.26, 8.9, 9.6], "Si68": [4.86, 8.71, 10.95], "Si70": [2.9, 10.86, 1.47], "Si76": [7.42, 8.28, 6.19], "Si78": [0.55, 7.33, 0.92], "Si84": [1.4, 10.03, 10.45], "Si97": [1.28, 9.81, 2.63], "Si103": [1.61, 5.69, 7.26], "Si105": [1.52, 2.01, 10.03], "Si106": [3.87, 7.94, 3.06], "Si107": [10.18, 7.34, 6.55], "Si109": [1.2, 0.43, 7.73], "Si110": [10.66, 5.99, 3.71]}}]}